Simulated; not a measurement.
{"formula": "C10H10N2O8", "space_group": "P-1", "property": "Bader charges", "method": {"name": "r²SCAN+rVV10, with Bader's analysis of the density", "program": "our DFT code", "known_error": "In our tests on over 100 crystals, our DFT code's and VASP's mean charges of an element differed by 0.01 e in the median, and by about 0.3 e at most, in perchlorates, where our DFT code's match a calculation with all the electrons."}, "notes": ["Sites are numbered by element in the order of the structure's list, and are given only where an element's atoms differ by 0.05 e or more.", "A Bader charge is not an oxidation state: in a salt it's usually smaller, and in an alloy it also counts how the atoms share the space.", "Our own script averages the atoms' charges, and gives any maximum of the density on a bond between two like atoms of a non-metal or metalloid to those atoms.", "The remaining notes are on the crystal's structure and ground state.", "In a crystal of molecules, the gap in r²SCAN+rVV10 was typically 35 to 45% narrower than by G₀W₀ in our tests."], "values": {"mean_charges_e": {"C": 0.63, "H": 0.53, "O": -1.23, "N": -0.86}, "charges_of_unlike_sites_e": {"C1": 0.0, "C2": -0.02, "C3": 1.76, "C4": 1.46, "C5": 0.02, "C6": 0.0, "C7": 0.01, "C8": 0.02, "C9": 1.34, "C10": 1.7, "H1": 0.66, "H2": 0.15, "H3": 0.11, "H4": 0.64, "H5": 0.57, "H6": 0.63, "H7": 0.63, "H8": 0.64, "H9": 0.62, "H10": 0.66}, "mean_basin_volumes_Å3": {"C": 7.8, "H": 2.5, "O": 16.9, "N": 12.9}}, "structure": {"cell": {"a": 6.203, "b": 9.399, "c": 9.627, "alpha": 82.76, "beta": 87.32, "gamma": 71.97}, "sites": [["C", "2i", 0.0298, 0.2526, 0.485], ["C", "2i", 0.0483, 0.7359, 0.7994], ["C", "2i", 0.0749, 0.7322, 0.9538], ["C", "2i", 0.0821, 0.2457, 0.6318], ["C", "2i", 0.0972, 0.3358, 0.2419], ["C", "2i", 0.1233, 0.8149, 0.5579], ["C", "2i", 0.1373, 0.3297, 0.3843], ["C", "2i", 0.1634, 0.8089, 0.6993], ["C", "2i", 0.2925, 0.3996, 0.4316], ["C", "2i", 0.3296, 0.8755, 0.7501], ["H", "2i", 0.0474, 0.1607, 0.8907], ["H", "2i", 0.1819, 0.395, 0.1653], ["H", "2i", 0.2106, 0.872, 0.481], ["H", "2i", 0.2326, 0.8896, 0.2409], ["H", "2i", 0.2693, 0.3232, 0.7629], ["H", "2i", 0.3051, 0.9943, 0.1227], ["H", "2i", 0.3126, 0.4538, 0.9457], ["H", "2i", 0.4933, 0.5202, 0.3757], ["H", "2i", 0.4737, 0.2884, 0.956], ["H", "2i", 0.5278, 0.9907, 0.6986], ["O", "2i", 0.001, 0.1749, 0.7291], ["O", "2i", 0.06, 0.1476, 0.9964], ["O", "2i", 0.1972, 0.6228, 0.0247], ["O", "2i", 0.3336, 0.355, 0.9153], ["O", "2i", 0.3567, 0.9299, 0.2093], ["O", "2i", 0.3704, 0.865, 0.8746], ["O", "2i", 0.3914, 0.4708, 0.3347], ["O", "2i", 0.4289, 0.9429, 0.6504], ["N", "2i", 0.2269, 0.3191, 0.6595], ["N", "2i", 0.3346, 0.3938, 0.5639]], "relaxed_in": "r²SCAN+rVV10", "starting_structure": "a measured one from the Crystallography Open Database"}, "ground_state": {"method": "r²SCAN+rVV10", "program": "our DFT code", "energy_above_hull_meV_per_atom": 169, "magnetic_order": "none"}, "run_times": {"this_property": ["Our DFT code, r²SCAN+rVV10 single point with Bader charges (60 atoms, 84 k-points): 47 s on 16 vCPUs (Intel Xeon)."]}}